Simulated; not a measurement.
{"material": "amorphous Sc₀.₆Al₀.₄O₁.₅ on 4H-SiC", "family": "amorphous insulators on GaN and silicon carbide", "design": {"channel": "4H-SiC", "host": "Sc", "guest": "Al", "share": 0.4, "nitrogen": 0}, "what": "one cell of amorphous Sc₀.₆Al₀.₄O₁.₅", "formula": "Al18Sc28O69", "method": "Quenched from the melt with the learned potential PET-MAD, which also gave the vibrations, and relaxed with its cell in r²SCAN (our DFT code). The gap with vibrations is from one snapshot, so its difference from the gap at rest is noisy. A gap is at Γ. It passes over one filled level for every 20 anions, and up to as many empty ones that are spread over fewer than ten atoms. The number of empty levels that are passed over is 1 in r²SCAN, 0 in HSE06, and in dielectric-dependent PBE0 0 at rest and 0 in the snapshot. So those four gaps may not all end on the same level. With no empty level passed over in each, and the same filled ones, the gaps would be 4.39, 5.64, 6.71 and 6.52 eV. Our DFT code is version 0.2.0, and VASP is version 6.6.1, in our patched build r10. PET-MAD gives forces in two ways, as the gradient of its energy and by a quicker direct prediction, which needn't agree with it. This cell was quenched with the gradient, and the glasses in the method's own check against measurements with the direct forces. The optical permittivity is from r²SCAN in VASP.", "check_against_measurements": {"summary": "Barriers for holes were compared with 18 photoemission values from three groups, mostly of simple oxides on GaN. A change of insulator within one group's values was 0.63 eV off, against 1.03 eV for predicting no change, but among the metal oxides alone it was hardly better than predicting no change. Barriers for electrons failed the same check (1.6 eV off, no better than no change), and oxynitrides, the interface's own dipole and the other properties are unchecked.", "properties": {"barrier for holes": {"bar": "missed, with an error in a change of 0.63 eV, where 0.5 was allowed and predicting no change gives 1.03", "least_change_taken_as_resolved": "0.65 eV"}}, "failed": {"barrier for electrons": "an error in a change of 1.63 eV, against a bar of 0.50 and 1.60 for predicting no change"}}, "known_limit": "Against 12 measured cases on GaN and SiC, ten of this method's conduction edges were within about 0.8 eV, as often high as low. MgO's was about 3 eV too low, and that of an oxide of Al and Ti 1.5 eV too high. So a change in the barrier for electrons between insulators was no better than predicting none.", "caveats": ["By our own rule, a cell is partly crystallised if its cations' strongest Bragg peak is over half a perfect crystal's. Glassy ones have 0.15 to 0.4 of it, and some lie between.", "The hybrid's gaps of these glasses can miss those of real films by about 2 eV either way. Silica's is 9.9 eV against a measured 8.9 (Afanas'ev and Stesmans, 2000), and MgO's barriers on GaN are 2.3 eV for holes and 0.1 for electrons, against a measured 1.2 and 2.8 (Supardan and colleagues, 2019)."], "quench_ps": 14.1, "partly_crystallised": false, "density_g_cm3": 3.395, "optical_permittivity_zz": 3.559, "gap_ev": {"r2scan": 4.515, "hse06": 5.637, "dielectric_dependent_pbe0": 6.713, "dielectric_dependent_pbe0_with_vibrations": 6.515}, "cations": {"Al": {"anions_around": 4.611, "median_bond_angstrom": 1.811}, "Sc": {"anions_around": 5.786, "median_bond_angstrom": 2.089}}, "largest_force_left_ev_angstrom": 0.022, "structure_from_learned_potential": {"lattice_angstrom": [[11.191, 0.0, 0.0], [0.0, 11.191, 0.0], [0.0, 0.0, 11.191]], "sites_fractional": [["Sc", 0.8138, 0.9249, 0.4993], ["Al", 0.4126, 0.1923, 0.042], ["Al", 0.378, 0.3241, 0.7948], ["Al", 0.9441, 0.2752, 0.4156], ["Sc", 0.6202, 0.7014, 0.458], ["O", 0.724, 0.5496, 0.4457], ["O", 0.0929, 0.3877, 0.079], ["O", 0.5452, 0.062, 0.557], ["Sc", 0.2538, 0.9627, 0.0075], ["Sc", 0.8907, 0.0549, 0.0473], ["O", 0.4974, 0.8457, 0.4632], ["O", 0.217, 0.5644, 0.3162], ["Al", 0.2126, 0.4069, 0.3373], ["O", 0.3708, 0.8878, 0.7174], ["O", 0.3696, 0.4235, 0.6617], ["O", 0.8915, 0.1135, 0.4148], ["O", 0.5034, 0.2741, 0.1384], ["O", 0.3094, 0.0989, 0.125], ["O", 0.0234, 0.7177, 0.2707], ["Al", 0.7973, 0.527, 0.1], ["O", 0.9468, 0.9337, 0.8925], ["Sc", 0.912, 0.714, 0.9089], ["Al", 0.9513, 0.3429, 0.1545], ["Al", 0.7666, 0.1302, 0.3106], ["O", 0.3557, 0.8065, 0.2283], ["O", 0.6274, 0.8657, 0.1341], ["Sc", 0.121, 0.2656, 0.9254], ["O", 0.0423, 0.7171, 0.0414], ["O", 0.0033, 0.1854, 0.1074], ["Al", 0.0268, 0.8252, 0.1561], ["O", 0.6959, 0.8107, 0.5976], ["Sc", 0.8433, 0.5048, 0.6018], ["Sc", 0.0562, 0.0579, 0.4841], ["O", 0.2412, 0.8348, 0.4307], ["O", 0.8883, 0.9012, 0.1539], ["O", 0.2825, 0.37, 0.4699], ["O", 0.7653, 0.7811, 0.3647], ["Sc", 0.5366, 0.9038, 0.6535], ["O", 0.8685, 0.0151, 0.6725], ["Sc", 0.8577, 0.6189, 0.33], ["O", 0.6822, 0.457, 0.2041], ["Sc", 0.6864, 0.2757, 0.113], ["O", 0.7534, 0.8216, 0.8763], ["Sc", 0.1596, 0.1951, 0.2037], ["Sc", 0.6049, 0.9407, 0.9686], ["O", 0.5272, 0.7381, 0.7663], ["O", 0.6609, 0.5377, 0.7053], ["O", 0.6968, 0.2057, 0.7109], ["O", 0.4522, 0.5975, 0.5223], ["Sc", 0.1018, 0.5689, 0.1605], ["Sc", 0.236, 0.8669, 0.6117], ["O", 0.2272, 0.8268, 0.8936], ["O", 0.6222, 0.9884, 0.7832], ["O", 0.1702, 0.0872, 0.9189], ["O", 0.0482, 0.479, 0.6334], ["O", 0.8314, 0.3416, 0.5122], ["Sc", 0.6866, 0.3741, 0.396], ["Sc", 0.4873, 0.752, 0.131], ["O", 0.4877, 0.4279, 0.346], ["O", 0.4826, 0.4441, 0.8555], ["O", 0.0693, 0.3318, 0.3229], ["O", 0.4439, 0.8463, 0.9777], ["O", 0.0674, 0.6286, 0.843], ["O", 0.83, 0.373, 0.0478], ["O", 0.5307, 0.6647, 0.2984], ["Sc", 0.0703, 0.7378, 0.4432], ["O", 0.7615, 0.1133, 0.1543], ["O", 0.8847, 0.6632, 0.7172], ["Al", 0.0409, 0.6234, 0.691], ["Sc", 0.3614, 0.7025, 0.3777], ["Al", 0.5646, 0.2031, 0.6246], ["O", 0.7877, 0.5787, 0.944], ["O", 0.4762, 0.2071, 0.7558], ["O", 0.1426, 0.0099, 0.6351], ["O", 0.4274, 0.0603, 0.3349], ["O", 0.9836, 0.8904, 0.4671], ["O", 0.2145, 0.3036, 0.776], ["Al", 0.4279, 0.4328, 0.5076], ["Sc", 0.2819, 0.9619, 0.2865], ["Al", 0.3845, 0.7858, 0.8417], ["Sc", 0.3726, 0.4903, 0.9884], ["O", 0.9476, 0.6174, 0.4825], ["O", 0.847, 0.2924, 0.2832], ["O", 0.5486, 0.3246, 0.5279], ["Sc", 0.7208, 0.4265, 0.8557], ["O", 0.3323, 0.3031, 0.9606], ["O", 0.1621, 0.0848, 0.3451], ["O", 0.7533, 0.0671, 0.9273], ["O", 0.3333, 0.6317, 0.8477], ["O", 0.5084, 0.0918, 0.9667], ["O", 0.7819, 0.6739, 0.1629], ["O", 0.8509, 0.3939, 0.7468], ["Al", 0.1838, 0.6793, 0.93], ["Al", 0.5422, 0.5202, 0.2319], ["Al", 0.6139, 0.1552, 0.849], ["Sc", 0.4688, 0.5639, 0.7243], ["O", 0.6337, 0.2196, 0.3255], ["O", 0.0366, 0.2338, 0.5498], ["O", 0.9302, 0.5049, 0.1993], ["O", 0.9862, 0.1958, 0.8196], ["O", 0.6474, 0.285, 0.9371], ["O", 0.6959, 0.9971, 0.3735], ["O", 0.148, 0.9239, 0.1475], ["Al", 0.7588, 0.8226, 0.2083], ["Al", 0.7981, 0.9657, 0.81], ["O", 0.4872, 0.5699, 0.0944], ["O", 0.1366, 0.7232, 0.6184], ["Al", 0.5429, 0.9939, 0.4145], ["Sc", 0.0524, 0.0348, 0.7904], ["Sc", 0.1671, 0.3556, 0.616], ["Sc", 0.45, 0.2443, 0.3023], ["Sc", 0.7067, 0.7052, 0.7478], ["Sc", 0.8719, 0.2322, 0.6787], ["O", 0.2381, 0.5934, 0.05], ["O", 0.2892, 0.3131, 0.2384]]}, "structure_after_r2scan": {"lattice_angstrom": [[11.013, -0.201, 0.386], [-0.201, 11.108, 0.02], [0.386, 0.02, 11.405]], "sites_fractional": [["Sc", 0.8022, 0.9225, 0.4628], ["Al", 0.4134, 0.1961, 0.0426], ["Al", 0.3763, 0.3227, 0.7956], ["Al", 0.9371, 0.2714, 0.4245], ["Sc", 0.6086, 0.6962, 0.4517], ["O", 0.7151, 0.552, 0.4353], ["O", 0.1058, 0.3996, 0.0874], ["O", 0.5512, 0.0646, 0.5515], ["Sc", 0.2663, 0.9674, 0.0055], ["Sc", 0.8982, 0.0602, 0.04], ["O", 0.4864, 0.8451, 0.468], ["O", 0.2224, 0.5634, 0.3193], ["Al", 0.2134, 0.4051, 0.346], ["O", 0.3705, 0.8888, 0.7172], ["O", 0.3681, 0.4191, 0.6632], ["O", 0.8785, 0.1084, 0.4194], ["O", 0.5079, 0.2699, 0.1361], ["O", 0.3092, 0.1013, 0.1327], ["O", 0.0289, 0.7239, 0.2743], ["Al", 0.8062, 0.5201, 0.1], ["O", 0.9514, 0.9322, 0.8956], ["Sc", 0.9045, 0.7116, 0.9137], ["Al", 0.9581, 0.3429, 0.1639], ["Al", 0.7639, 0.134, 0.3047], ["O", 0.3579, 0.8046, 0.2293], ["O", 0.628, 0.8537, 0.1202], ["Sc", 0.1224, 0.2645, 0.9445], ["O", 0.0385, 0.7135, 0.0434], ["O", 0.0158, 0.188, 0.112], ["Al", 0.026, 0.8245, 0.1542], ["O", 0.6964, 0.8159, 0.5805], ["Sc", 0.8393, 0.5046, 0.5987], ["Sc", 0.0431, 0.0564, 0.5066], ["O", 0.2371, 0.8328, 0.4253], ["O", 0.891, 0.9057, 0.1498], ["O", 0.2782, 0.3714, 0.4759], ["O", 0.7608, 0.7818, 0.3498], ["Sc", 0.5415, 0.9089, 0.6524], ["O", 0.8964, 0.0336, 0.69], ["Sc", 0.8588, 0.6239, 0.3258], ["O", 0.6821, 0.4507, 0.1967], ["Sc", 0.692, 0.272, 0.098], ["O", 0.7522, 0.8207, 0.8694], ["Sc", 0.158, 0.1886, 0.2195], ["Sc", 0.6052, 0.9374, 0.9643], ["O", 0.5277, 0.7417, 0.7562], ["O", 0.6639, 0.549, 0.6951], ["O", 0.6991, 0.202, 0.7051], ["O", 0.4511, 0.5947, 0.5212], ["Sc", 0.1095, 0.572, 0.17], ["Sc", 0.2496, 0.8727, 0.6004], ["O", 0.2281, 0.83, 0.8985], ["O", 0.6273, 0.988, 0.7821], ["O", 0.1768, 0.0876, 0.9253], ["O", 0.0556, 0.4856, 0.6336], ["O", 0.8243, 0.3486, 0.5097], ["Sc", 0.6872, 0.3734, 0.3916], ["Sc", 0.4801, 0.7397, 0.122], ["O", 0.4878, 0.4202, 0.3487], ["O", 0.4855, 0.4483, 0.8482], ["O", 0.0682, 0.3289, 0.3319], ["O", 0.4446, 0.8362, 0.9726], ["O", 0.0651, 0.6279, 0.8479], ["O", 0.8488, 0.3664, 0.0557], ["O", 0.5276, 0.6597, 0.2909], ["Sc", 0.0646, 0.7419, 0.4502], ["O", 0.7669, 0.1187, 0.1499], ["O", 0.8894, 0.6681, 0.7209], ["Al", 0.0453, 0.6252, 0.6999], ["Sc", 0.3553, 0.6996, 0.3727], ["Al", 0.5705, 0.2057, 0.6217], ["O", 0.7832, 0.5683, 0.9495], ["O", 0.4751, 0.206, 0.7548], ["O", 0.1538, 0.0131, 0.6329], ["O", 0.4163, 0.0567, 0.3426], ["O", 0.9739, 0.8893, 0.4737], ["O", 0.211, 0.3038, 0.7862], ["Al", 0.4287, 0.4292, 0.508], ["Sc", 0.2729, 0.9567, 0.2849], ["Al", 0.3821, 0.7854, 0.8379], ["Sc", 0.3655, 0.493, 0.9855], ["O", 0.941, 0.6126, 0.4767], ["O", 0.8492, 0.2866, 0.2904], ["O", 0.5529, 0.3305, 0.5327], ["Sc", 0.7001, 0.4401, 0.8467], ["O", 0.3341, 0.3032, 0.963], ["O", 0.1497, 0.0762, 0.3556], ["O", 0.7545, 0.0651, 0.9299], ["O", 0.3283, 0.6285, 0.8432], ["O", 0.4982, 0.0877, 0.962], ["O", 0.7962, 0.6731, 0.1537], ["O", 0.8432, 0.4008, 0.7468], ["Al", 0.1755, 0.6833, 0.9373], ["Al", 0.54, 0.5119, 0.2287], ["Al", 0.6092, 0.1536, 0.8419], ["Sc", 0.4672, 0.5671, 0.717], ["O", 0.6265, 0.2151, 0.329], ["O", 0.0247, 0.2366, 0.5609], ["O", 0.9314, 0.5038, 0.2064], ["O", 0.9861, 0.1943, 0.8465], ["O", 0.6501, 0.2845, 0.9281], ["O", 0.6848, 0.9924, 0.35], ["O", 0.1539, 0.9213, 0.1462], ["Al", 0.7556, 0.819, 0.1955], ["Al", 0.8118, 0.9688, 0.8148], ["O", 0.4828, 0.5544, 0.095], ["O", 0.1358, 0.7321, 0.6179], ["Al", 0.534, 0.9947, 0.4127], ["Sc", 0.0668, 0.0392, 0.7958], ["Sc", 0.1681, 0.3577, 0.628], ["Sc", 0.4475, 0.2371, 0.2987], ["Sc", 0.7135, 0.7198, 0.7301], ["Sc", 0.88, 0.2319, 0.7022], ["O", 0.2472, 0.614, 0.0542], ["O", 0.2904, 0.3113, 0.2463]]}, "run_times": ["r²SCAN and HSE06 on the channel's crystal in our DFT code (8 atoms): 8 s on 16 vCPUs (Intel Xeon).", "melt and quench of the insulator on the channel with PET-MAD, 10 runs (285 atoms): 1,227 to 1,672 s each on 16 vCPUs (AMD EPYC).", "r²SCAN relaxation of the stack in our DFT code, 10 runs (381 atoms): 193 to 464 s each on 16 vCPUs (AMD EPYC, Intel Xeon).", "melt, quench and vibrations of the glass with PET-MAD, on its energy's gradient, 6 runs (115 atoms): 2,485 to 3,586 s each on 4 vCPUs (AMD EPYC, Intel Xeon).", "r²SCAN relaxation of the glass in our DFT code, 6 runs (115 atoms): 96 to 172 s each on 16 vCPUs (AMD EPYC, Intel Xeon).", "levels of the glass in our DFT code, once with HSE06 and twice with dielectric-dependent PBE0, 6 runs (115 atoms): 283 to 730 s each on 16 vCPUs (AMD EPYC, Intel Xeon)."]}